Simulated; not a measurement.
{"formula": "SrFe(PO4)F2", "space_group": "P2_1/c", "property": "refractive index and optical absorption", "method": {"name": "r²SCAN+U by independent particles, moved to HSE06's gap, without excitons, local fields, phonons or spin–orbit coupling", "program": "dft", "known_error": "We have no test on magnets, and in our tests on 54 other crystals with direct gaps over 1.2 eV, it missed the refractive index measured below the gap by 3% on average."}, "notes": ["In a magnet one shift for all transitions is crude, and those within an ion's own shell, which colour many such crystals, are missing.", "The onsets share the error of HSE06's gap. In our tests on 44 magnetic insulators of 3d metals, HSE06 missed the measured gap, mostly an edge of absorption, by 0.7 eV on average, and was usually too wide.", "The remaining notes are on the crystal's structure and ground state.", "In our tests on oxides, the gap in r²SCAN with a U missed measured ones by 0.5 eV on average, and was about as often too wide as too narrow.", "r²SCAN+U can choose the wrong magnetic order, or give one to a crystal that really has none."], "values": {"refractive_index_at_long_wavelengths": 1.72, "electronic_permittivity": 2.96, "refractive_index_at_589_nm": 1.75, "refractive_index_at_589_nm_by_polarisation": {"at 56° from c": 1.7, "along b": 1.74, "at 28° from a": 1.82}, "birefringence_at_long_wavelengths": 0.094, "birefringence_at_589_nm": 0.116, "abbe_number": 27, "onset_of_direct_absorption_at_1_per_μm_eV": 3.78, "onset_above_band_gap_eV": 0.16, "onset_of_direct_absorption_at_10_per_μm_eV": 4.06, "direct_absorption_at_589_nm_per_μm": 0, "efficiency_of_an_ideal_solar_cell_0.5_μm_thick_by_direct_absorption_percent": 0.4}, "structure": {"cell": {"a": 5.212, "b": 12.235, "c": 7.761, "beta": 117.8}, "sites": [["Sr", "4e", 0.1458, 0.2056, 0.6877], ["Fe", "2a", 0, 0, 0], ["Fe", "2d", 0.5, 0, 0.5], ["P", "4e", 0.3691, 0.6153, 0.3044], ["O", "4e", 0.2213, 0.6026, 0.4345], ["O", "4e", 0.2638, 0.7195, 0.1869], ["O", "4e", 0.2964, 0.1224, 0.0566], ["O", "4e", 0.3146, 0.5144, 0.1715], ["F", "4e", 0.1621, 0.5585, 0.7714], ["F", "4e", 0.3304, 0.1454, 0.4473]], "relaxed_in": "r²SCAN+U (U = 2.5 eV on Fe)", "starting_structure": "a measured one from the Crystallography Open Database"}, "ground_state": {"method": "r²SCAN+U", "program": "dft", "energy_above_hull_meV_per_atom": 0, "magnetic_order": "antiferromagnetic"}, "notes_on_the_results": {"notes": ["Every transition is moved up by 1.12 eV, which makes the least direct gap 3.62 eV, as in HSE06. That is also its band gap.", "The transition across r²SCAN+U's least direct gap is forbidden or nearly so: its Kane energy 2|p|²/m is under 0.01 eV. No transition at that point up to 3.0 eV higher has a mean Kane energy of 1 eV.", "Some polarisation reaches 1 per μm at 3.76 eV, and at 3.93 eV all of them do, a spread of 0.17 eV. The first polarisation lies along b and the last at 58° from c, 90° apart.", "Up to 11 eV, the mean ε₂, smoothed, has 5 peaks, of which the lowest in energy and the most prominent are 1.6 at 4.3 eV, 1.4 at 5.5 eV, 0.90 at 8.5 eV and 2.6 at 10.4 eV."]}, "run_times": {"this_property": ["HSE06 single point with band energies (72 atoms, 6 k-points, bands at 1 k-point, spin-polarised): 2.2 min on 32 vCPUs (AMD EPYC).", "r²SCAN+U single point with independent-particle optics (72 atoms, 54 k-points, 276 empty bands, spin-polarised): 2.9 h on 32 vCPUs (AMD EPYC).", "r²SCAN+U single point with independent-particle optics (72 atoms, 54 k-points, 1 k-point for the optics, 178 empty bands, spin-polarised): 7.4 min on 16 vCPUs (AMD EPYC).", "Together these used 95 vCPU-hours."]}}